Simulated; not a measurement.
{"formula": "SrMg4Au", "space_group": "Pmma", "property": "optical response and colour of a metal", "method": {"name": "r²SCAN", "program": "dft", "known_error": "In our tests on 21 metals, its reflectance near 633 nm missed the measured one by 4 percentage points in the median, but by 19 to 28 in copper, TiN and AuAl₂, and in an earlier test by 38 in VN."}, "notes": ["The spectrum is that of independent particles, without local fields or spin–orbit coupling. The free electrons' damping isn't calculated, but taken as 0.1 eV. The transitions between bands are smeared by 0.1 eV, and their lifetimes, which would smooth peaks and dips, are left out.", "A reflectance is a flat surface's at normal incidence, and the colour is that of its mirror reflection in daylight. They and ε are means over polarisations. The film is free-standing and has that mean ε, and the sunlight is AM1.5G. The sphere is far smaller than the wavelength, and a value for a range is a mean over photon energy.", "The lowest plasmon is taken as the first energy at which ε₁ rises through zero with an ε₂ under 2, or under 5 if that zero is sharp. The strongest peak of energy loss can lie far higher. Over 8 eV ε₁ often grazes zero, so the plasmon can be many eV wide, and another zero could have counted. Its energy hasn't been tested against measurement."], "structure": {"cell": {"a": 8.865, "b": 4.379, "c": 7.896}, "sites": [["Sr", "2e", 0.25, 0, 0.4027], ["Mg", "2a", 0, 0, 0], ["Mg", "2f", 0.25, 0.5, 0.0429], ["Mg", "4j", 0.0662, 0.5, 0.7087], ["Au", "2e", 0.25, 0, 0.8066]], "relaxed_in": "r²SCAN", "starting_structure": "a calculated one from the Alexandria database"}, "values": {"unscreened_plasma_energy_of_free_electrons_eV": 4.4, "least_unscreened_plasma_energy_over_polarisations_eV": 3.15, "polarisation_of_plasmon_and_onset": "along b", "lowest_plasmon_eV": 9.54, "interband_onset_eV": null, "reflectance_percent": {"450 nm": 74, "550 nm": 73, "633 nm": 72, "650 nm": 73}, "permittivity_at_633_nm": {"ε1": -15, "ε2": 15}, "interband_ε2": {"0.5 eV": 82, "0.75 eV": 44, "1 eV": 30, "1.25 eV": 27, "1.5 eV": 25, "2 eV": 15, "3 eV": 5.1, "5 eV": 2.0}, "plasmonic_quality_−ε1/ε2_at_633_nm": 0.96, "colour_CIELAB": {"L*": 88, "a*": -2, "b*": -1, "C*": 2}, "sunlight_absorbed_by_an_opaque_piece_percent": 27, "daylight_through_a_10_nm_film_percent": 27, "width_of_hyperbolic_range_eV": 0.0, "absorption_of_a_small_sphere_in_water_um2_per_um3": {"400 to 700 nm": 18, "700 to 1350 nm": 4.3}, "mean_interband_ε2_from_800_to_2500_nm": 37}, "ground_state": {"method": "r²SCAN", "program": "dft", "energy_above_hull_meV_per_atom": 11, "magnetic_order": "none"}, "notes_on_the_results": {"notes": ["The free electrons' plasma energy is 4.40 eV (4.7 along a, 5.1 along b and 3.2 along c). The plasmon is given for light polarised along b, where the crystal conducts best. With the transitions between bands, the lowest plasmon lies at 9.54 eV, where that polarisation's ε₁ rises through zero and ε₂, with the free electrons' part, is 0.61.", "For light polarised along b, the ε₂ of the transitions between bands is already over 1 at 0.3 eV, the lowest energy that is looked at, so no onset is given. A clear window, in which it stays under 1 just above the plasmon, is looked for only where the plasmon lies under 5 eV.", "At 633 nm, depending on the polarisation, it reflects 72% along a, 75% along b and 67% along c, a contrast of 9 points by the unrounded values.", "Between 0.5 and 5 eV, a small sphere of it in water absorbs with its most prominent peak at 4.44 eV, where its cross-section for each volume is 198 μm² per μm³ and ε is −3.1 + 2.1i for the polarisation that absorbs most. The sphere's plasmon needs ε₁ near −3.5 and a small ε₂."]}, "run_times": {"this_property": ["r²SCAN single point with independent-particle optics (12 atoms, 192 k-points, 95 empty bands, k·p interpolation between the k-points): 37 min on 4 vCPUs (AMD EPYC)."]}}